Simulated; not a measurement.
{"formula": "SrCl2", "space_group": "Fm-3m", "property": "the optical frequencies, with the atoms that move in each", "method": {"name": "lattice dynamics at Γ, starting from the crystal as relaxed in PBE+D3", "program": "our DFT code", "run_in": "PBE+D3", "as_run": ["Our DFT code calculated the vibrations at Γ by perturbation theory in PBE+D3, for the relaxed crystal."], "in_general": "The harmonic frequencies at the zone centre of the primitive cell are calculated in the ground state's own method and magnetic order, for a metal or an insulator. They leave out the longitudinal shift, anharmonicity and the rest of the zone, so they can't show that a crystal is stable. Against 15 or more crystals' measurements, r²SCAN's and HSE06's highest frequency was typically 2 or 3% off, more if soft. Our DFT code gives the force constants, or VASP the forces on displaced atoms, from which our own scripts take them. The scripts impose the crystal's symmetry and the acoustic sum rule, and find the modes."}, "notes": ["Our DFT code calculated the vibrations at Γ by perturbation theory in PBE+D3, for the relaxed crystal."], "values": {"lowest_optical_vibration_at_Γ_in_cm⁻¹": 139, "highest_vibration_at_Γ_without_the_longitudinal_shift_in_cm⁻¹": 182}, "structure": {"cell": {"a": 6.958}, "sites": [["Sr", "4a", 0, 0, 0], ["Cl", "8c", 0.25, 0.25, 0.25]], "relaxed_in": "PBE+D3", "starting_structure": "a measured one from the Crystallography Open Database"}, "notes_on_the_results": {"notes": ["Optical vibrations at Γ in cm⁻¹, each with the element that has the largest share of its kinetic energy: 139 (×3, 55% Cl), 182 (×3, 100% Cl). In a polar crystal these are the transverse frequencies.", "Each element's frequency in cm⁻¹, if one of its atoms moved in every primitive cell, all in step, with the other atoms held, as a root mean square over sites and directions: Sr 93 and Cl 148. The root mean square of all the frequencies at Γ, with the three acoustic ones as zero, is 132 cm⁻¹."]}, "run_times": {"this_calculation": ["Our DFT code, PBE+D3 DFPT Γ-point phonons with their ground state (3 atoms, 5×5×5 k-mesh): 7 s on 4 vCPUs (Intel Xeon)."]}}